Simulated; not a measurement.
{"formula": "Y2Fe9Al8", "space_group": "R-3m", "property": "magnetic ground state among collinear orders", "method": {"name": "r²SCAN", "program": "dft", "known_error": "On metals of V to Ni other than oxides and halides in our tests, it told rightly whether a magnet has a net moment or is an antiferromagnet in 82 of 96, made strong magnets' net moments 14% too large on average, and gave moments to 13 of 22 that have no magnetic order. Its competing phases and elements may have used any of our builds. Put on one zero, their energies agreed within 0.13 meV per atom in nine of ten, but about one magnetic run in fifty ended in another state."}, "notes": ["The moments are spins alone, and a site's is that within a sphere whose radius is about 0.4 of its atom's shortest bond.", "A label such as Fe1 counts that element's sites, in the structure's order.", "The polarisation is averaged over about 0.1 eV.", "Moments that are too large can reverse the polarisation's sign, as they do in iron.", "r²SCAN puts the magnetic metals Cr, Fe and Co too low in energy beside many of their compounds, so one that has been made can seem unstable, most of all where that element is among its competing phases.", "In our tests r²SCAN made most magnetic metals' net moments too large, a few by over half. A weak moment can be several times too large, and even a large one may not be real."], "caution": "Some of these results are doubtful; see the notes after them.", "structure": {"cell": {"a": 8.723, "c": 12.625}, "sites": [["Y", "6c", 0, 0, 0.3571], ["Fe", "9d", 0.5, 0, 0.5], ["Fe", "18h", 0.1665, 0.8335, 0.1716], ["Al", "6c", 0, 0, 0.1173], ["Al", "18f", 0.312, 0, 0]], "relaxed_in": "r²SCAN", "starting_structure": "a guess, made by putting other elements into another crystal's structure, and relaxing or resizing it with learned potentials"}, "values": {"magnetic_order": "ferromagnetic", "kind_of_order_is_decided_in_this_method": true, "net_moment_μB_per_formula_unit": 17.98, "magnetisation_T": 0.76, "site_moments_μB": {"Y": -0.27, "Fe1": 2.17, "Fe2": 2.41, "Al1": -0.08, "Al2": -0.08}, "spin_polarisation_at_fermi_level_percent": 7, "list_of_orders": [{"order": "parallel spins", "energy_meV_per_magnetic_atom": 0}, {"order": "spins opposed in none of the Fe1–Fe2 pairs at 2.52 Å, none of the Fe2–Fe2 pairs at 2.52 Å and all at 4.08 Å", "energy_meV_per_magnetic_atom": 13.3}, {"order": "spins opposed in 1/3 of the Fe1–Fe2 pairs at 2.52 Å, 1/3 of the Fe2–Fe2 pairs at 2.52 Å and none at 4.08 Å", "energy_meV_per_magnetic_atom": 119}]}, "ground_state": {"method": "r²SCAN", "program": "dft", "energy_above_hull_meV_per_atom": 11}, "notes_on_the_results": {"notes": ["By their coarse meshes of k-points, the list's energies can be several meV off.", "The opposed moments on Y are too small to count in the order's name, and over 0.5 μB they would make it ferrimagnetic.", "This is the lowest state found from 16 collinear starts. The list's distances and energies, per Fe, are from rougher runs with fewer k-points, on the structure relaxed from parallel spins. With the two compared states relaxed and with the full k-points, the best other state lies 11.6 meV per Fe higher. The list leaves out further states, from +159 up."]}}